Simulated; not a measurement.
{"material": "amorphous La₀.₆Sc₀.₄O₁.₅ on AlGaAs₂", "family": "amorphous insulators on silicon, germanium and other cubic channels", "design": {"channel": "AlGaAs2", "host": "La", "guest": "Sc", "share": 0.4, "nitrogen": 0}, "what": "one periodic stack of amorphous La₀.₆Sc₀.₄O₁.₅ and AlGaAs₂(001), with two interfaces", "formula": "Al24Ga24La30Sc20As40O87", "method": "A stack is periodic, with two abrupt interfaces on AlGaAs₂(001), and has no native oxide, interlayer, hydrogen or fixed charge. Both of the channel's faces end in Al and Ga. The insulator has just enough extra anions to take the electrons of the faces' cut bonds. The channel is an unstrained, ordered cell of eight atoms, and not a random alloy. The insulator was melted and quenched between the faces by the learned potential PET-MAD, with every mass set to 25 u, under restraints that keep the channel whole, its back bonds free of anions, the anions apart and the film unpolarised. Then r²SCAN relaxed it for up to about eight steps at one k-point, with the channel's inner planes held, and lined up the two sides by the potentials at their atoms. The insulator's edges are medians over 6 cells of the glass alone, which PET-MAD quenched and r²SCAN relaxed. They are from PBE0 with 1/ε∞ of exact exchange, in one snapshot of PET-MAD's zero-point and 300 K vibrations. The channel's edges are HSE06's at r²SCAN's lattice, with the valence edge raised as spin–orbit coupling raises r²SCAN's. The code is our DFT code, but for the channel's lattice and spin–orbit shift and the glass's ε∞, which are VASP's.", "check_against_measurements": {"summary": "This method failed its check, against internal photoemission from one group on 12 channels and photoemission from seven groups on silicon. Between channels, a change in the insulator's conduction edge over the channel's valence edge was 0.68 eV off (root mean square), where 0.5 was allowed and predicting no change gives 0.70. A change of insulator was 0.69 eV off for electrons, against 0.64, and 0.87 for holes, against 0.92. Without silica, both were about twice as far off as predicting no change. Against internal photoemission, the conduction edges of insulators other than silica lay 0.5 eV too low on silicon, on average, and 0.5 eV too high on germanium. Barriers for holes were 0.7 eV too high on average, and Al₂O₃'s and HfO₂'s on silicon 0.9 to 2.3 eV too high. Nine of the alloy channels weren't compared, SiGe among them. The channel's gap, which the barrier for electrons subtracts, is unchecked, as are the density, the permittivity and the bonds.", "properties": {}}, "caveats": ["The potential feels no long-range field, and it sets where the ions near the interface end up, and so the interface's dipole. Melting eight pairs again in r²SCAN moved their mean barriers by up to 0.7 eV, and the standard errors leave that out.", "A stack has a gap if r²SCAN gives it over 0.3 eV at its one k-point. The others are averaged in, and the mean is unsound if they are the majority.", "By our own rule, a cell is partly crystallised if its cations' strongest Bragg peak is over half a perfect crystal's. Glassy ones have 0.15 to 0.4 of it, and some lie between.", "The hybrid's gaps of these glasses can miss those of real films by about 2 eV either way. Silica's is 9.9 eV against a measured 8.9 (Afanas'ev and Stesmans, 2000)."], "this_stack": {"electron_barrier_ev": 1.553, "hole_barrier_ev": 2.085, "r2scan_gap_at_one_k_point_ev": 1.938}, "mean_of_all_stacks": {"electron_barrier_ev": 1.261, "hole_barrier_ev": 2.376, "percent_with_a_gap": 100.0}, "partly_crystallised": false, "strongest_bragg_peak_of_the_cations": 0.234, "mean_atom_of_the_channel_faces": {"bonds_to_insulator_anions": 2.062, "bonds_to_insulator_cations": 0.25, "bonds_along_the_face": 0.0, "share_with_under_four_bonds": 0.062}, "largest_force_left_ev_angstrom": 0.496, "quench_ps": 13.8, "structure_from_learned_potential": {"lattice_angstrom": [[11.347, 0.0, 0.0], [0.0, 11.347, 0.0], [0.0, 0.0, 33.103]], "sites_fractional": [["Al", 0.0042, 0.0169, 0.4291], ["Ga", 0.223, 0.2316, 0.4248], ["Al", 0.9765, 0.4831, 0.4348], ["Ga", 0.247, 0.7716, 0.4234], ["Al", 0.4702, 0.9564, 0.434], ["Ga", 0.768, 0.2718, 0.4303], ["Al", 0.5282, 0.5171, 0.422], ["Ga", 0.7215, 0.7258, 0.4366], ["As", 0.1191, 0.3835, 0.3874], ["As", 0.3779, 0.117, 0.3902], ["As", 0.1106, 0.8794, 0.3843], ["As", 0.3757, 0.6317, 0.383], ["As", 0.6314, 0.3727, 0.3839], ["As", 0.8698, 0.1281, 0.3867], ["As", 0.6258, 0.873, 0.3905], ["As", 0.8695, 0.6247, 0.3913], ["Al", 0.999, 0.2511, 0.3437], ["Ga", 0.2501, 0.0013, 0.3433], ["Al", 0.9926, 0.7443, 0.3438], ["Ga", 0.25, 0.5005, 0.3433], ["Al", 0.4973, 0.2453, 0.3442], ["Ga", 0.748, 0.9997, 0.3446], ["Al", 0.5042, 0.7544, 0.3427], ["Ga", 0.7527, 0.5031, 0.3427], ["As", 0.1246, 0.125, 0.2999], ["As", 0.3754, 0.375, 0.2999], ["As", 0.1246, 0.625, 0.2999], ["As", 0.3754, 0.875, 0.2999], ["As", 0.6246, 0.125, 0.2999], ["As", 0.8754, 0.375, 0.2999], ["As", 0.6246, 0.625, 0.2999], ["As", 0.8754, 0.875, 0.2999], ["Al", 0.0, 0.0, 0.2571], ["Ga", 0.25, 0.25, 0.2571], ["Al", 0.0, 0.5, 0.2571], ["Ga", 0.25, 0.75, 0.2571], ["Al", 0.5, 0.0, 0.2571], ["Ga", 0.75, 0.25, 0.2571], ["Al", 0.5, 0.5, 0.2571], ["Ga", 0.75, 0.75, 0.2571], ["As", 0.1246, 0.375, 0.2142], ["As", 0.3754, 0.125, 0.2142], ["As", 0.1246, 0.875, 0.2142], ["As", 0.3754, 0.625, 0.2142], ["As", 0.6246, 0.375, 0.2142], ["As", 0.8754, 0.125, 0.2142], ["As", 0.6246, 0.875, 0.2142], ["As", 0.8754, 0.625, 0.2142], ["Al", 0.0, 0.25, 0.1714], ["Ga", 0.25, 0.0, 0.1714], ["Al", 0.0, 0.75, 0.1714], ["Ga", 0.25, 0.5, 0.1714], ["Al", 0.5, 0.25, 0.1714], ["Ga", 0.75, 0.0, 0.1714], ["Al", 0.5, 0.75, 0.1714], ["Ga", 0.75, 0.5, 0.1714], ["As", 0.1246, 0.125, 0.1285], ["As", 0.3754, 0.375, 0.1285], ["As", 0.1246, 0.625, 0.1285], ["As", 0.3754, 0.875, 0.1285], ["As", 0.6246, 0.125, 0.1285], ["As", 0.8754, 0.375, 0.1285], ["As", 0.6246, 0.625, 0.1285], ["As", 0.8754, 0.875, 0.1285], ["Al", 0.0047, 0.9943, 0.0848], ["Ga", 0.2505, 0.2446, 0.0875], ["Al", 0.0067, 0.4966, 0.0864], ["Ga", 0.2504, 0.7491, 0.0854], ["Al", 0.5025, 0.9959, 0.0859], ["Ga", 0.7487, 0.2511, 0.0856], ["Al", 0.5132, 0.4943, 0.0845], ["Ga", 0.7513, 0.7488, 0.0863], ["As", 0.1306, 0.3653, 0.0422], ["As", 0.3727, 0.1195, 0.0455], ["As", 0.1372, 0.8786, 0.0428], ["As", 0.3923, 0.6245, 0.0404], ["As", 0.6256, 0.3647, 0.039], ["As", 0.8786, 0.1266, 0.0442], ["As", 0.6304, 0.8762, 0.0412], ["As", 0.8784, 0.62, 0.0447], ["Al", 0.987, 0.258, 0.9992], ["Ga", 0.3152, 0.0256, 0.9825], ["Al", 0.0267, 0.7281, 0.008], ["Ga", 0.3035, 0.4484, 0.0122], ["Al", 0.4774, 0.2203, 0.9918], ["Ga", 0.7293, 0.0365, 0.002], ["Al", 0.4937, 0.7768, 0.9952], ["Ga", 0.7876, 0.4659, 0.0042], ["O", 0.1405, 0.6408, 0.9864], ["O", 0.1666, 0.7093, 0.5668], ["O", 0.9022, 0.3736, 0.9799], ["O", 0.3795, 0.8684, 0.9796], ["La", 0.9444, 0.7929, 0.7246], ["La", 0.2734, 0.2324, 0.8947], ["La", 0.927, 0.7291, 0.8362], ["La", 0.3704, 0.6535, 0.5854], ["O", 0.456, 0.9095, 0.7751], ["O", 0.8842, 0.0044, 0.7053], ["O", 0.5936, 0.6259, 0.454], ["La", 0.3161, 0.7408, 0.7691], ["Sc", 0.3868, 0.6473, 0.4753], ["O", 0.9229, 0.2684, 0.5612], ["O", 0.5178, 0.1352, 0.6506], ["O", 0.4837, 0.3293, 0.715], ["La", 0.7251, 0.7233, 0.6435], ["La", 0.599, 0.0713, 0.9138], ["O", 0.5935, 0.6538, 0.5878], ["O", 0.658, 0.5012, 0.6744], ["O", 0.0517, 0.8895, 0.8698], ["O", 0.4676, 0.165, 0.7797], ["O", 0.6681, 0.3927, 0.7777], ["O", 0.4672, 0.7308, 0.5203], ["O", 0.709, 0.2274, 0.6985], ["Sc", 0.5801, 0.3011, 0.6651], ["O", 0.7393, 0.5419, 0.9574], ["O", 0.1943, 0.9732, 0.9485], ["O", 0.8191, 0.5326, 0.6019], ["O", 0.3157, 0.6726, 0.6546], ["La", 0.5704, 0.7317, 0.8576], ["O", 0.2579, 0.9726, 0.5247], ["O", 0.232, 0.1787, 0.7328], ["O", 0.0657, 0.4479, 0.6495], ["O", 0.7426, 0.1756, 0.795], ["O", 0.9061, 0.6232, 0.6772], ["Sc", 0.6043, 0.836, 0.7509], ["O", 0.1158, 0.1165, 0.4399], ["O", 0.6673, 0.7338, 0.7968], ["Sc", 0.6293, 0.6561, 0.5218], ["O", 0.0519, 0.4913, 0.5607], ["O", 0.74, 0.7672, 0.7152], ["La", 0.0866, 0.5155, 0.7234], ["O", 0.0997, 0.4154, 0.788], ["O", 0.9725, 0.1415, 0.7732], ["O", 0.2414, 0.2708, 0.4798], ["O", 0.2491, 0.9071, 0.7305], ["Sc", 0.6206, 0.2306, 0.7539], ["O", 0.0258, 0.1838, 0.956], ["O", 0.0113, 0.9947, 0.5676], ["O", 0.5063, 0.688, 0.7327], ["O", 0.426, 0.4728, 0.4577], ["O", 0.6939, 0.2232, 0.4749], ["Sc", 0.227, 0.814, 0.6789], ["O", 0.0554, 0.1618, 0.873], ["O", 0.3692, 0.7186, 0.838], ["O", 0.5495, 0.9333, 0.8628], ["La", 0.6314, 0.3314, 0.8491], ["O", 0.8773, 0.3764, 0.4526], ["O", 0.6907, 0.3085, 0.611], ["O", 0.8319, 0.3885, 0.8499], ["O", 0.2248, 0.7097, 0.913], ["O", 0.5606, 0.503, 0.882], ["La", 0.1825, 0.5126, 0.8404], ["O", 0.3111, 0.5275, 0.5261], ["Sc", 0.7141, 0.047, 0.6799], ["O", 0.2331, 0.1886, 0.5741], ["Sc", 0.7858, 0.1804, 0.5836], ["La", 0.0835, 0.0326, 0.8204], ["La", 0.8987, 0.3327, 0.7886], ["O", 0.2993, 0.3405, 0.8389], ["La", 0.4372, 0.5386, 0.6904], ["O", 0.9148, 0.9036, 0.7903], ["O", 0.6248, 0.9065, 0.653], ["O", 0.1863, 0.4225, 0.9114], ["La", 0.089, 0.3098, 0.5992], ["Sc", 0.1432, 0.5965, 0.5192], ["O", 0.084, 0.8539, 0.6462], ["Sc", 0.9534, 0.9728, 0.6255], ["Sc", 0.5947, 0.1379, 0.5102], ["O", 0.4768, 0.1705, 0.8681], ["O", 0.2175, 0.6819, 0.4698], ["O", 0.2801, 0.9814, 0.8407], ["O", 0.9497, 0.3483, 0.7182], ["Sc", 0.8236, 0.0393, 0.7665], ["O", 0.9671, 0.9777, 0.4784], ["O", 0.0098, 0.5452, 0.4817], ["O", 0.6711, 0.4923, 0.534], ["La", 0.9964, 0.9975, 0.9292], ["La", 0.547, 0.5096, 0.947], ["O", 0.3988, 0.1369, 0.9512], ["O", 0.7549, 0.7513, 0.4931], ["Sc", 0.4482, 0.0291, 0.8254], ["La", 0.846, 0.4191, 0.6622], ["La", 0.8546, 0.909, 0.5299], ["O", 0.9086, 0.62, 0.7689], ["O", 0.7269, 0.2286, 0.9018], ["La", 0.7801, 0.7504, 0.95], ["O", 0.1433, 0.7195, 0.8175], ["La", 0.2087, 0.9603, 0.5935], ["La", 0.1212, 0.1102, 0.5098], ["O", 0.4053, 0.3626, 0.9792], ["O", 0.733, 0.0677, 0.5422], ["Sc", 0.3653, 0.3738, 0.4997], ["O", 0.8677, 0.8164, 0.6036], ["O", 0.484, 0.2754, 0.5278], ["O", 0.5175, 0.0042, 0.4815], ["O", 0.4919, 0.0497, 0.5654], ["La", 0.9136, 0.3145, 0.906], ["O", 0.2978, 0.5181, 0.7429], ["O", 0.5614, 0.7172, 0.9526], ["O", 0.1352, 0.7093, 0.7188], ["O", 0.378, 0.8404, 0.4502], ["La", 0.3869, 0.047, 0.7198], ["La", 0.3234, 0.3232, 0.7695], ["Sc", 0.228, 0.8102, 0.861], ["O", 0.7782, 0.9709, 0.9527], ["La", 0.8737, 0.4407, 0.5241], ["La", 0.4236, 0.2314, 0.5902], ["O", 0.6097, 0.1369, 0.9839], ["La", 0.017, 0.642, 0.6133], ["O", 0.3922, 0.8534, 0.5849], ["O", 0.9871, 0.7989, 0.9621], ["Sc", 0.49, 0.9652, 0.6218], ["Sc", 0.1167, 0.5725, 0.9294], ["Sc", 0.4198, 0.9149, 0.5257], ["O", 0.4751, 0.4209, 0.6223], ["Sc", 0.6431, 0.4806, 0.5938], ["La", 0.7131, 0.5821, 0.7499], ["O", 0.3349, 0.9581, 0.6542], ["O", 0.8113, 0.077, 0.6291], ["O", 0.0631, 0.1208, 0.6391], ["O", 0.6569, 0.0132, 0.738], ["O", 0.7727, 0.7546, 0.8844], ["La", 0.0442, 0.1605, 0.7063], ["O", 0.016, 0.5781, 0.8814], ["Sc", 0.218, 0.8015, 0.9637]]}, "structure_after_r2scan": {"lattice_angstrom": [[11.347, 0.0, 0.0], [0.0, 11.347, 0.0], [0.0, 0.0, 33.103]], "sites_fractional": [["Al", 0.0066, 0.0149, 0.4308], ["Ga", 0.2236, 0.2292, 0.4232], ["Al", 0.9855, 0.484, 0.4292], ["Ga", 0.2533, 0.7788, 0.4253], ["Al", 0.4749, 0.9652, 0.4328], ["Ga", 0.7691, 0.269, 0.4274], ["Al", 0.5294, 0.5099, 0.4239], ["Ga", 0.7232, 0.7283, 0.4355], ["As", 0.1255, 0.3811, 0.3844], ["As", 0.3785, 0.1182, 0.3887], ["As", 0.1138, 0.8793, 0.3851], ["As", 0.3775, 0.6305, 0.3853], ["As", 0.6302, 0.3711, 0.383], ["As", 0.8709, 0.1218, 0.3864], ["As", 0.6256, 0.873, 0.3898], ["As", 0.8706, 0.6286, 0.39], ["Al", 0.9983, 0.2493, 0.3438], ["Ga", 0.2501, 0.0009, 0.3432], ["Al", 0.995, 0.7465, 0.3436], ["Ga", 0.2535, 0.503, 0.3429], ["Al", 0.4972, 0.2461, 0.3434], ["Ga", 0.7477, 0.9979, 0.3441], ["Al", 0.5033, 0.7529, 0.3433], ["Ga", 0.7528, 0.5037, 0.3428], ["As", 0.1246, 0.125, 0.2999], ["As", 0.3754, 0.375, 0.2999], ["As", 0.1246, 0.625, 0.2999], ["As", 0.3754, 0.875, 0.2999], ["As", 0.6246, 0.125, 0.2999], ["As", 0.8754, 0.375, 0.2999], ["As", 0.6246, 0.625, 0.2999], ["As", 0.8754, 0.875, 0.2999], ["Al", 0.0, 0.0, 0.2571], ["Ga", 0.25, 0.25, 0.2571], ["Al", 0.0, 0.5, 0.2571], ["Ga", 0.25, 0.75, 0.2571], ["Al", 0.5, 0.0, 0.2571], ["Ga", 0.75, 0.25, 0.2571], ["Al", 0.5, 0.5, 0.2571], ["Ga", 0.75, 0.75, 0.2571], ["As", 0.1246, 0.375, 0.2142], ["As", 0.3754, 0.125, 0.2142], ["As", 0.1246, 0.875, 0.2142], ["As", 0.3754, 0.625, 0.2142], ["As", 0.6246, 0.375, 0.2142], ["As", 0.8754, 0.125, 0.2142], ["As", 0.6246, 0.875, 0.2142], ["As", 0.8754, 0.625, 0.2142], ["Al", 0.0, 0.25, 0.1714], ["Ga", 0.25, 0.0, 0.1714], ["Al", 0.0, 0.75, 0.1714], ["Ga", 0.25, 0.5, 0.1714], ["Al", 0.5, 0.25, 0.1714], ["Ga", 0.75, 0.0, 0.1714], ["Al", 0.5, 0.75, 0.1714], ["Ga", 0.75, 0.5, 0.1714], ["As", 0.1246, 0.125, 0.1285], ["As", 0.3754, 0.375, 0.1285], ["As", 0.1246, 0.625, 0.1285], ["As", 0.3754, 0.875, 0.1285], ["As", 0.6246, 0.125, 0.1285], ["As", 0.8754, 0.375, 0.1285], ["As", 0.6246, 0.625, 0.1285], ["As", 0.8754, 0.875, 0.1285], ["Al", 0.0034, 0.9964, 0.0843], ["Ga", 0.2486, 0.2463, 0.0868], ["Al", 0.0048, 0.4985, 0.0851], ["Ga", 0.2495, 0.75, 0.085], ["Al", 0.5004, 0.9983, 0.0853], ["Ga", 0.7502, 0.2507, 0.0849], ["Al", 0.5113, 0.4958, 0.0841], ["Ga", 0.7482, 0.7519, 0.0859], ["As", 0.1291, 0.3655, 0.0401], ["As", 0.3715, 0.1229, 0.0448], ["As", 0.1366, 0.8818, 0.0433], ["As", 0.3916, 0.6288, 0.0396], ["As", 0.625, 0.3662, 0.0393], ["As", 0.8819, 0.1293, 0.0417], ["As", 0.6282, 0.8801, 0.0401], ["As", 0.8752, 0.6261, 0.0439], ["Al", 0.984, 0.2643, 0.9944], ["Ga", 0.3127, 0.0331, 0.9811], ["Al", 0.022, 0.7369, 0.0072], ["Ga", 0.3034, 0.452, 0.0111], ["Al", 0.4819, 0.2262, 0.9927], ["Ga", 0.7295, 0.039, 0.0002], ["Al", 0.4872, 0.7855, 0.9937], ["Ga", 0.7805, 0.4745, 0.0033], ["O", 0.133, 0.6497, 0.9844], ["O", 0.161, 0.7137, 0.5655], ["O", 0.8977, 0.3841, 0.9804], ["O", 0.3707, 0.8742, 0.9779], ["La", 0.9524, 0.7929, 0.7228], ["La", 0.2961, 0.2488, 0.8944], ["La", 0.9379, 0.7249, 0.8372], ["La", 0.3857, 0.6423, 0.5827], ["O", 0.4694, 0.9034, 0.7766], ["O", 0.8844, 0.9919, 0.6947], ["O", 0.6047, 0.6185, 0.4524], ["La", 0.323, 0.7482, 0.7678], ["Sc", 0.3823, 0.6353, 0.4765], ["O", 0.9587, 0.2547, 0.5501], ["O", 0.5323, 0.1212, 0.6487], ["O", 0.481, 0.3139, 0.7081], ["La", 0.7182, 0.7094, 0.6454], ["La", 0.5959, 0.0807, 0.9129], ["O", 0.5966, 0.6382, 0.5849], ["O", 0.661, 0.4956, 0.6806], ["O", 0.0511, 0.8958, 0.8681], ["O", 0.4733, 0.1585, 0.7769], ["O", 0.6113, 0.3957, 0.7762], ["O", 0.4739, 0.7227, 0.5168], ["O", 0.7161, 0.2212, 0.6956], ["Sc", 0.588, 0.2962, 0.662], ["O", 0.7365, 0.541, 0.9541], ["O", 0.1885, 0.9891, 0.9469], ["O", 0.8166, 0.5362, 0.6097], ["O", 0.3195, 0.668, 0.6488], ["La", 0.5721, 0.7342, 0.8553], ["O", 0.2651, 0.9875, 0.5256], ["O", 0.2444, 0.1862, 0.7249], ["O", 0.0721, 0.4012, 0.6638], ["O", 0.756, 0.1802, 0.7868], ["O", 0.9268, 0.6145, 0.6799], ["Sc", 0.6085, 0.8238, 0.7466], ["O", 0.1143, 0.1189, 0.4399], ["O", 0.6573, 0.7114, 0.793], ["Sc", 0.6372, 0.6506, 0.5179], ["O", 0.0392, 0.5009, 0.5605], ["O", 0.7477, 0.7465, 0.7158], ["La", 0.0857, 0.5209, 0.73], ["O", 0.1288, 0.4088, 0.7901], ["O", 0.9859, 0.1358, 0.7615], ["O", 0.2455, 0.2715, 0.4766], ["O", 0.2662, 0.9101, 0.7266], ["Sc", 0.6243, 0.2343, 0.7514], ["O", 0.0099, 0.2031, 0.9473], ["O", 0.0104, 0.9941, 0.5706], ["O", 0.492, 0.7088, 0.7225], ["O", 0.4329, 0.4647, 0.4616], ["O", 0.7085, 0.2471, 0.477], ["Sc", 0.2369, 0.8121, 0.6769], ["O", 0.0167, 0.1775, 0.8546], ["O", 0.3653, 0.7111, 0.8387], ["O", 0.5483, 0.9379, 0.8634], ["La", 0.599, 0.3516, 0.8455], ["O", 0.888, 0.3726, 0.443], ["O", 0.7314, 0.3036, 0.6098], ["O", 0.8062, 0.4067, 0.8444], ["O", 0.2201, 0.7207, 0.9119], ["O", 0.5484, 0.5239, 0.8806], ["La", 0.2208, 0.5266, 0.8412], ["O", 0.3035, 0.5274, 0.5254], ["Sc", 0.6994, 0.0395, 0.673], ["O", 0.2419, 0.2432, 0.5644], ["Sc", 0.8292, 0.171, 0.5851], ["La", 0.0795, 0.0262, 0.8137], ["La", 0.932, 0.3095, 0.8006], ["O", 0.3452, 0.3622, 0.838], ["La", 0.4441, 0.5384, 0.6905], ["O", 0.9137, 0.9094, 0.7845], ["O", 0.6091, 0.8875, 0.6535], ["O", 0.2321, 0.4441, 0.9106], ["La", 0.092, 0.3301, 0.5973], ["Sc", 0.1367, 0.5972, 0.5184], ["O", 0.0833, 0.8516, 0.6483], ["Sc", 0.9469, 0.9748, 0.6331], ["Sc", 0.6095, 0.1463, 0.5101], ["O", 0.4682, 0.1718, 0.8666], ["O", 0.2178, 0.6897, 0.4713], ["O", 0.2798, 0.9793, 0.8347], ["O", 0.9148, 0.3876, 0.7336], ["Sc", 0.8287, 0.0435, 0.7559], ["O", 0.969, 0.9777, 0.48], ["O", 0.0172, 0.5339, 0.4778], ["O", 0.696, 0.4903, 0.5308], ["La", 0.9878, 0.0101, 0.9253], ["La", 0.5382, 0.5204, 0.9458], ["O", 0.4005, 0.1448, 0.9506], ["O", 0.7547, 0.7592, 0.4916], ["Sc", 0.4505, 0.0252, 0.8226], ["La", 0.8487, 0.4099, 0.6669], ["La", 0.8551, 0.9129, 0.5325], ["O", 0.9278, 0.6322, 0.7717], ["O", 0.6969, 0.2585, 0.9021], ["La", 0.7768, 0.7568, 0.9485], ["O", 0.1452, 0.7282, 0.8165], ["La", 0.1976, 0.9078, 0.5859], ["La", 0.1187, 0.124, 0.5114], ["O", 0.4088, 0.3666, 0.9793], ["O", 0.7526, 0.0869, 0.54], ["Sc", 0.3611, 0.3656, 0.5037], ["O", 0.8699, 0.8022, 0.6065], ["O", 0.4936, 0.2765, 0.5289], ["O", 0.5285, 0.0158, 0.4791], ["O", 0.5038, 0.0409, 0.562], ["La", 0.8733, 0.3482, 0.9067], ["O", 0.3152, 0.5238, 0.7444], ["O", 0.5595, 0.7264, 0.9519], ["O", 0.1488, 0.712, 0.7187], ["O", 0.3795, 0.8552, 0.451], ["La", 0.3992, 0.0506, 0.7152], ["La", 0.3388, 0.3265, 0.7676], ["Sc", 0.2294, 0.8183, 0.8597], ["O", 0.7756, 0.9793, 0.949], ["La", 0.8776, 0.4128, 0.5139], ["La", 0.4252, 0.2153, 0.5886], ["O", 0.6102, 0.1395, 0.9834], ["La", 0.0044, 0.6497, 0.6142], ["O", 0.3981, 0.8427, 0.5786], ["O", 0.9844, 0.8164, 0.9623], ["Sc", 0.487, 0.9519, 0.6177], ["Sc", 0.129, 0.5737, 0.9287], ["Sc", 0.4247, 0.9188, 0.5211], ["O", 0.4992, 0.4023, 0.6181], ["Sc", 0.6619, 0.4672, 0.5895], ["La", 0.7398, 0.5615, 0.7539], ["O", 0.329, 0.9585, 0.6465], ["O", 0.7895, 0.0389, 0.6205], ["O", 0.0081, 0.1554, 0.6352], ["O", 0.6604, 0.0017, 0.7323], ["O", 0.7758, 0.7513, 0.8831], ["La", 0.0588, 0.2002, 0.7009], ["O", 0.0271, 0.5655, 0.8813], ["Sc", 0.2043, 0.8151, 0.962]]}, "definitions": "The barrier for holes is the channel's valence edge less the insulator's, and that for electrons is the insulator's conduction edge less the channel's. By our own rule, the glass's valence edge passes over one filled level for every 20 anions, which in oxides usually puts it 0.2 to 0.7 eV under the highest, and with nitrogen can put it further. Its conduction edge passes over up to as many empty levels that are spread over fewer than ten atoms.", "run_times": ["r²SCAN and HSE06 on the channel's crystal in our DFT code (8 atoms): 41 s on 16 vCPUs (AMD EPYC).", "melt, quench and vibrations of the glass with PET-MAD, 6 runs (100 atoms): 939 to 1,345 s each on 4 vCPUs (Intel Xeon).", "r²SCAN relaxation of the glass in our DFT code, 6 runs (100 atoms): 107 to 653 s each on 16 vCPUs (AMD EPYC, Intel Xeon).", "levels of the glass in our DFT code, once with HSE06 and twice with dielectric-dependent PBE0, 6 runs (100 atoms): 253 to 316 s each on 16 vCPUs (AMD EPYC).", "melt and quench of the insulator on the channel with PET-MAD, 10 runs (225 atoms): 417 to 1,212 s each on 16 vCPUs (AMD EPYC, Intel Xeon).", "r²SCAN relaxation of the stack in our DFT code, 10 runs (225 atoms): 354 to 557 s each on 16 vCPUs (AMD EPYC, Intel Xeon)."]}